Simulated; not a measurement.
{"formula": "Ca4MgZn2", "space_group": "R-3m", "property": "relaxed structure and formation energy", "method": {"name": "r²SCAN", "program": "dft", "known_error": "On alloys and other crystals with few anions or none in our tests, it missed measured formation enthalpies by 0.05 eV per atom and volumes by 1.5% on average. Its competing phases and elements may have used any of our builds. Put on one zero, their energies agreed within 0.13 meV per atom in nine of ten, but about one magnetic run in fifty ended in another state."}, "notes": ["A learned potential took the relaxation's first steps, and DFT finished it. No distortion of lower symmetry was looked for, except any that an order of spins or orbitals brings, so the crystal may be unstable against one.", "The hull is built from a list of measured and predicted phases of these elements, in the same method. Most of those were relaxed by a learned potential and then loosely by DFT, which in a few left the potential's cell as it was.", "The states at the Fermi level are averaged over about 0.1 eV.", "A label such as Ca1 counts that element's sites, in the structure's order.", "The formation energy is relative to fcc Ca, hcp Mg and hcp Zn.", "Our list of phases has no other structure of this formula, so none was compared."], "structure": {"cell": {"a": 5.315, "c": 25.147}, "sites": [["Ca", "6c", 0, 0, 0.1302], ["Ca", "6c", 0, 0, 0.3838], ["Mg", "3a", 0, 0, 0], ["Zn", "6c", 0, 0, 0.2577]], "relaxed_in": "r²SCAN", "before_relaxation": {"source": "a calculated one from the Alexandria database", "space_group": "R-3m", "cell": {"a": 5.337, "c": 25.276}, "sites": [["Ca", "6c", 0, 0, 0.1299], ["Ca", "6c", 0, 0, 0.3834], ["Mg", "3a", 0, 0, 0], ["Zn", "6c", 0, 0, 0.2576]]}}, "values": {"formation_energy_eV_per_atom": -0.106, "energy_above_hull_meV_per_atom": 68, "cohesive_energy_eV_per_atom": 1.96, "band_gap_eV": 0.0, "states_at_fermi_level_per_eV_per_atom": 0.66, "unenhanced_sommerfeld_coefficient_mJ_per_K2_per_mol_of_atoms": 1.56, "density_g_per_cm3": 2.55, "volume_Å3_per_atom": 29.29, "magnetic_order": "none", "dimensions_of_bonding": 3, "is_polar": false, "nearest_neighbours_Å": {"Ca–Zn": 3.13, "Ca–Mg": 3.27}, "neighbours": {"Ca1": "4 Zn (1 at 3.21 and 3 at 3.36 Å), 1 Mg at 3.27 Å and 6 Ca (3 at 3.57 and 3 at 3.67 Å)", "Ca2": "4 Zn (3 at 3.13 and 1 at 3.17 Å), 3 Mg at 3.32 Å and 3 Ca at 3.67 Å", "Mg": "8 Ca (2 at 3.27 and 6 at 3.32 Å)", "Zn": "8 Ca at 3.13 to 3.36 Å"}, "shortest_distances_of_other_pairs_Å": {"Mg–Zn": 3.61}, "lowest_mixture_of_other_formulas": [{"formula": "Ca5Zn3", "space_group": "I4/mcm", "share_of_atoms": 0.727, "formation_energy_eV_per_atom": -0.191, "structure_is_from": "the Materials Project"}, {"formula": "CaMg2", "space_group": "P6_3/mmc", "share_of_atoms": 0.195, "formation_energy_eV_per_atom": -0.131, "structure_is_from": "the Materials Project"}, {"formula": "Ca4MgZn", "space_group": "F-43m", "share_of_atoms": 0.078, "formation_energy_eV_per_atom": -0.121, "structure_is_by_analogy": true}], "energy_above_that_mixture_meV_per_atom": 68}, "notes_on_the_results": {"notes": ["No lower state came from starting with parallel or opposed spins. The first, coarse run had moments, which died in the relaxation."]}, "run_times": {"relaxation_and_ground_state": ["The learned potential PET-MAD, first guess at the structure, which DFT may not use (7 atoms): 17 s on 4 vCPUs (Intel Xeon).", "r²SCAN single point, 9 runs: from 6 s (7 atoms, 196 k-points, light settings) to 31 s (14 atoms, 98 k-points, spin-polarised, light settings) on 4 vCPUs (AMD EPYC), summing to 2.1 min.", "r²SCAN single point, 2 runs (14 atoms, 100 k-points, spin-polarised, light settings): 11 to 22 s each on 16 vCPUs (AMD EPYC).", "r²SCAN relaxation (7 atoms, 196 k-points, spin-polarised, 4 steps): 14 s on 16 vCPUs (AMD EPYC).", "r²SCAN single point with band energies (7 atoms, 256 k-points, bands at 150 k-points): 7 s on 16 vCPUs (AMD EPYC).", "Together these used 24 vCPU-minutes."]}}